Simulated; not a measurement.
{"formula": "Cs2GdYTe4", "space_group": "P-3m1", "property": "relaxed structure and formation energy", "method": {"name": "r²SCAN+rVV10", "program": "dft"}, "notes": ["A learned potential took the relaxation's first steps, and DFT finished it. No distortion of lower symmetry was looked for, except any that an order of spins or orbitals brings, so the crystal may be unstable against one.", "The values with spin–orbit coupling rest on a further run, with no atom moved and the spins started along c. All the others leave it out.", "The hull is built from a list of measured and predicted phases of these elements, in the same method. Most of those were relaxed by a learned potential and then loosely by DFT, which in a few left the potential's cell as it was.", "In our tests the cohesive energies of 22 transition metals missed by 0.4 eV per atom on average, and a compound carries its elements' errors in proportion.", "A label such as Te1 counts that element's sites, in the structure's order.", "Our list of phases has no other structure of this formula, so none was compared.", "Its gap is called direct or indirect in the zone of the magnetic cell, which is twice as large as the crystal's primitive cell and folds its bands.", "The gap in r²SCAN+rVV10 is typically 20 to 30% too narrow, by our tests.", "With spin–orbit coupling a gap in r²SCAN+rVV10 is usually too narrow, so it needn't be nearer the real one than the gap without.", "r²SCAN+rVV10 can choose the wrong magnetic order, or give one to a crystal that really has none."], "structure": {"cell": {"a": 4.519, "c": 17.697}, "sites": [["Cs", "2d", "1/3", "2/3", 0.2508], ["Gd", "1a", 0, 0, 0], ["Y", "1b", 0, 0, 0.5], ["Te", "2d", "1/3", "2/3", 0.5956], ["Te", "2d", "1/3", "2/3", 0.9029]], "relaxed_in": "r²SCAN+rVV10", "before_relaxation": {"source": "a calculated one from the Open Quantum Materials Database", "space_group": "P-3m1", "cell": {"a": 4.566, "c": 17.824}, "sites": [["Cs", "2d", "1/3", "2/3", 0.2505], ["Gd", "1a", 0, 0, 0], ["Y", "1b", 0, 0, 0.5], ["Te", "2d", "1/3", "2/3", 0.5949], ["Te", "2d", "1/3", "2/3", 0.9038]]}}, "values": {"formation_energy_eV_per_atom": -1.66, "energy_above_hull_meV_per_atom": 0, "cohesive_energy_eV_per_atom": 4.19, "band_gap_eV": 1.62, "gap_is_direct": true, "least_direct_gap_eV": 1.62, "density_g_per_cm3": 5.42, "volume_Å3_per_atom": 39.12, "magnetic_order": "antiferromagnetic", "kind_of_order_is_decided_in_this_method": true, "net_moment_μB_per_formula_unit": 0.0, "formation_energy_with_spin_orbit_eV_per_atom": -1.654, "band_gap_with_spin_orbit_eV": 1.35, "dimensions_of_bonding": 3, "is_polar": false, "nearest_neighbours_Å": {"Y–Te": 3.11, "Gd–Te": 3.12, "Cs–Te": 3.77}, "neighbours": {"Cs": "6 Te at 3.77 Å [CsTe₆ trigonal prism]", "Gd": "6 Te at 3.12 Å [GdTe₆ octahedron]", "Y": "6 Te at 3.11 Å [YTe₆ octahedron, angles 87 to 93°]", "Te1": "3 Y at 3.11 Å and 3 Cs at 3.77 Å", "Te2": "3 Gd at 3.12 Å and 3 Cs at 3.77 Å"}, "lowest_mixture_of_other_formulas": [{"formula": "CsGdTe2", "space_group": "P6_3/mmc", "share_of_atoms": 0.5, "formation_energy_eV_per_atom": -1.647, "structure_is_by_analogy": true}, {"formula": "CsYTe2", "space_group": "P6_3/mmc", "share_of_atoms": 0.5, "formation_energy_eV_per_atom": -1.673, "structure_is_by_analogy": true}], "energy_above_that_mixture_meV_per_atom": 0}, "notes_on_the_results": {"notes": ["Through its 6 Te, Gd shares edges with 6 Gd. Through its 6 Te, Y shares edges with 6 Y. That count leaves out Cs.", "The formation energy is relative to bcc Cs, ferromagnetic hcp Gd, hcp Y (ferromagnetic in r²SCAN+rVV10, unlike the real metal; the moments lower that metal by about 40 meV per Y atom) and trigonal Te.", "The relaxed crystal is itself among the listed phases, one from OQMD."], "on_the_method": {"known_error": "On compounds with a large volume per atom in our tests, it missed measured formation enthalpies by 0.06 eV per atom and volumes by 1.7% on average. Its competing phases and elements may have used any of our builds. Put on one zero, their energies agreed within 0.13 meV per atom in nine of ten, but about one magnetic run in fifty ended in another state."}}, "run_times": {"relaxation_and_ground_state": ["The learned potential PET-OMat, first guess at the structure, which DFT may not use (8 atoms): 9 s on 4 vCPUs (Intel Xeon).", "r²SCAN+rVV10 single point, 5 runs (spin-polarised): from 11 s (8 atoms, 36 k-points, light settings) to 23 s (16 atoms, 25 k-points, light settings) on 4 vCPUs (Intel Xeon), summing to 77 s.", "r²SCAN+rVV10 single point, 2 runs (16 atoms, spin-polarised, light settings): 12 s (36 k-points) and 13 s (18 k-points) on 16 vCPUs (Intel Xeon).", "r²SCAN+rVV10 relaxation, 3 runs (spin-polarised): from 8 s (8 atoms, 36 k-points, 5 steps) to 49 s (16 atoms, 96 k-points, 2 steps) on 16 vCPUs, summing to 78 s.", "r²SCAN+rVV10 single point with band energies, 3 runs (16 atoms, spin-polarised): from 23 s (15 k-points, bands at 12 k-points) to 67 s (96 k-points, bands at 44 k-points) on 16 vCPUs (Intel Xeon), summing to 2.2 min.", "r²SCAN+rVV10+SOC single point with band energies, 2 runs (16 atoms, 15 k-points): 24 s (bands at 12 k-points) and 52 s (with a search for the band edges over many further k-points) on 16 vCPUs.", "Together these used 89 vCPU-minutes."]}}